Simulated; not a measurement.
{"formula": "InAl7N8", "space_group": "Cm", "property": "point defect", "of": {"defect": "In on Al's site", "site": ["Al", "2a", 0.0872, 0, 0.6678]}, "method": {"name": "DD-RSH-CAM supercell at one k-point, with the atoms relaxed from where r²SCAN left them after a search in PBEsol, and corrected for its size, with r²SCAN's changes of energy in a larger supercell of 128 atoms", "program": "VASP 6.6.1, with our DFT code for the band gap and the permittivities, and pydefect 0.10.1 for the correction", "known_error": "This sort of defect wasn't checked systematically, but donors' levels deeper than 0.1 eV were 0.4 eV from measured ones on average, and anion vacancies' 0.2 eV; those tests had no larger supercell and no relaxation in the hybrid."}, "notes": ["An electron that might trap itself beside it wasn't sought. Only the nearest neighbours are listed, so longer bonds may be left out. An element's sites are numbered in the order in which the structure lists them.", "The remaining notes are on the crystal's structure and ground state.", "The gap in r²SCAN is typically 20 to 30% too narrow, by our tests."], "structure": {"cell": {"a": 10.17, "b": 6.314, "c": 7.463, "beta": 132.77}, "sites": [["In", "2a", 0, 0, 0], ["Al", "2a", 0.0872, 0, 0.6678], ["Al", "2a", 0.5007, 0, 0.0077], ["Al", "2a", 0.5767, 0, 0.6676], ["Al", "4b", 0.2497, 0.2528, 0.5039], ["Al", "4b", 0.3372, 0.2498, 0.1753], ["N", "2a", 0.2086, 0, 0.0022], ["N", "2a", 0.277, 0, 0.6696], ["N", "2a", 0.6919, 0, 0.0059], ["N", "2a", 0.7505, 0, 0.6437], ["N", "4b", 0.0273, 0.2674, 0.1858], ["N", "4b", 0.4389, 0.2528, 0.5055]], "relaxed_in": "r²SCAN", "starting_structure": "an ordered model of a disordered alloy, made by putting other elements into a structure from the Materials Project or the Crystallography Open Database and relaxing it with the learned potential PET-OMat"}, "values": {"host_band_gap_eV": 5.28, "stable_charges": [0], "transition_levels": []}, "ground_state": {"method": "r²SCAN", "program": "our DFT code", "energy_above_hull_meV_per_atom": 46, "magnetic_order": "none"}, "notes_on_the_results": {"notes": ["Charges from +2 to −2 were calculated, in a supercell of 64 atoms whose images lie 9.8 Å apart. There, at one mean-value k-point, away from Γ, VASP relaxed 79 defect structures with PBEsol, and then, with r²SCAN, the best at each charge that the defect held. A relaxation stops, often at its first step in the second functional, once it is predicted to gain under 4 meV more in the first or 8 meV in the second, and that gain is counted. One that runs out of steps may have up to 50 meV left. The size correction (after Kumagai and Oba) uses a static permittivity of 8.2 to 9.5 by axis. Each of three sites of Al had its own search through the charges. The numbers here are for the site Al1, on which the defect costs least in r²SCAN, to within 0.1 eV, in mid-gap. Of the five sites that Al has, only three were calculated.", "VASP then relaxed the perfect cell and four of the defect's structures in DD-RSH-CAM, on the same lattice. The perfect cell's atoms moved by up to 0.01 Å, which gained 0.01 eV, and the defect's structures were given the same moves beforehand. The valence-band top is the perfect cell's highest level, moved by r²SCAN's step from its k-point to the true top. The gap of 5.28 eV is DD-RSH-CAM's by our DFT code on r²SCAN's structure, plus the 0.02 eV by which relaxing widened it at the cell's k-point. DD-RSH-CAM's share of exact exchange falls from 100% at short range to 22% at long range, which is the inverse of the crystal's electronic permittivity, and is half way between at 0.3 Å.", "With r²SCAN, VASP also relaxed the states that are stable or nearly so in a larger supercell, of 128 atoms whose images lie 12.0 Å apart, and corrected them likewise. That changed their energies by 0.00 eV at 0. DD-RSH-CAM wasn't run in that cell, and its energies at those charges are given the same changes.", "The defect is neutral at every Fermi level, with no level found in the gap. No positive state was found to be stable in the gap. No negative state was found to be stable in the gap (though the crossing (0/−1) lies only 0.48 eV inside the conduction band).", "Counting from the valence-band top, the study from r²SCAN's energies, in HSE06's gap of 4.5 eV, has no level in the gap.", "At a charge of 0, it has 4 N at 2.10 to 2.13 Å, where Al had 4 N at 1.89 to 1.92 Å.", "At a charge of −2 it can rearrange, but the best such structure that was found misses being stable by 0.73 eV where it comes nearest: it has 4 N at 2.22 to 2.69 Å, where Al had 4 N at 1.89 to 1.92 Å, and one N atom has moved 0.8 Å away from the defect's site.", "The defect's own relaxation in DD-RSH-CAM gained 0.02 eV at +2, 0.01 eV at 0, 0.01 eV at −1 and 0.01 eV at −2.", "The levels on the other sites are only for information, and are from r²SCAN's energies in the first supercell, counted from HSE06's valence-band top. On Al5 it costs 0.11 eV more in mid-gap, and has (+1/0) at 0.11 eV. On Al4 it costs 0.39 eV more in mid-gap, and has no level in the gap."]}, "run_times": {"this_property": ["Our DFT code, r²SCAN DFPT permittivity and Born charges with their ground state (16 atoms, 63 k-points, 63-point k-mesh for the density and further k-points of its own for the field's response): 12 s on 16 vCPUs (AMD EPYC).", "Our DFT code, RPA@r²SCAN dielectric matrix at one q-point with its ground state (16 atoms, 4 k-points, 734 empty bands, 150 eV screening cutoff): 17 s on 16 vCPUs (AMD EPYC).", "Our DFT code, DD-RSH-CAM single point (16 atoms, 32 k-points): 27 s on 16 vCPUs (AMD EPYC).", "Our DFT code, r²SCAN single point (16 atoms, 63 k-points): 10 s on 4 vCPUs (AMD EPYC).", "Our DFT code, HSE06 single point (16 atoms, 32 k-points): 27 s on 16 vCPUs (AMD EPYC).", "Our DFT code, r²SCAN single point with band energies (16 atoms, 108 k-points, bands at 4 k-points): 10 s on 4 vCPUs (AMD EPYC).", "Our DFT code, r²SCAN DFPT Γ-point phonons, permittivity and Born charges with their ground state (16 atoms, 63 k-points, 63-point k-mesh for the density and further k-points of its own for the field's response): 34 s on 16 vCPUs (Intel Xeon).", "pydefect, finite-size charge corrections, 93 runs: 1 to 3 s each on 4 vCPUs, summing to 3.8 min.", "Its runs, timed or not, include those on the perfect crystal, and the semilocal search for the defect's structures."]}}